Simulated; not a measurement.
{"formula": "Li3TaO4", "space_group": "C2/m", "property": "dielectric response", "method": {"name": "r²SCAN perturbation theory, at 0 K", "program": "dft", "known_error": "In our tests against measurements, in r²SCAN, electronic permittivities under 5, in transition metals' compounds, were typically 10% off (4 crystals), and static ones from 20 to 40 were 16% off (20, mostly measured at room temperature)."}, "notes": ["The indices and the reflectance, at normal incidence, hold well below the gap and above the vibrations, and the polarisability is by Clausius and Mossotti's relation. A single permittivity is a mean over directions, and the single index and the reflectance follow from the mean electronic permittivity. The principal indices are listed lowest first, and the birefringence is their spread.", "Tensors have x along a and y in the plane of a and b, and a Born tensor is that of the atom at its site's listed position, with a row for each direction of the field. An element's sites are numbered in the structure's order.", "The listed frequencies are harmonic, at Γ and transverse, with each degenerate set given once. Stability away from Γ wasn't calculated.", "The values leave out spin–orbit coupling.", "The remaining notes are on the crystal's structure and ground state.", "In a wide-gap oxide of Ti, V, Nb, Ta, Mo or W, the gap in r²SCAN is typically 0 to 15% below the measured edge of absorption, by our tests."], "caution": "The crystal's structure or ground state is in some doubt; see the notes after the results.", "values": {"static_permittivity": 35.5, "electronic_permittivity": 3.72, "ionic_permittivity": 31.8, "refractive_index": 1.93, "principal_refractive_indices": [1.764, 1.951, 2.056], "birefringence": 0.292, "reflectance_below_the_gap": 0.1, "electronic_polarisability_Å3_per_formula_unit": 8.45, "static_permittivity_tensor": [[13.5, 0, -0.9], [0, 78.4, 0], [-0.9, 0, 14.7]], "electronic_permittivity_tensor": [[3.19, 0, 0.22], [0, 4.23, 0], [0.22, 0, 3.73]], "born_charges_e": [{"site": "Li1", "mean": 1.01, "tensor": [[0.68, 0, -0.24], [0, 1.0, 0], [-0.42, 0, 1.35]]}, {"site": "Li2", "mean": 1.18, "tensor": [[1.41, 0, 0.1], [0, 1.02, 0], [0.24, 0, 1.11]]}, {"site": "Ta", "mean": 5.71, "tensor": [[3.86, 0, 0.76], [0, 7.74, 0], [0.67, 0, 5.52]]}, {"site": "O1", "mean": -2.38, "tensor": [[-1.96, 0, 0.27], [0, -3.71, 0], [0.36, 0, -1.48]]}, {"site": "O2", "mean": -2.15, "tensor": [[-1.72, 0, -0.63], [0, -1.68, 0], [-0.73, 0, -3.06]]}], "infrared_active_frequencies_cm-1": [100, 206, 241, 260, 269, 295, 346, 378, 426, 496, 526, 616], "permittivity_that_each_adds": [19.0, 0.58, 1.02, 2.08, 3.23, 2.1, 1.96, 0.44, 0.52, 0.14, 0.44, 0.34], "other_optical_frequencies_cm-1": [242, 294, 332, 352, 431, 483, 509, 620, 761], "highest_polar_longitudinal_frequency_cm-1": 826}, "structure": {"cell": {"a": 9.82, "b": 3.041, "c": 5.113, "beta": 102.5}, "sites": [["Li", "2a", 0, 0, 0], ["Li", "4i", 0.2486, 0, 0.7925], ["Ta", "2d", 0, 0.5, 0.5], ["O", "4i", 0.1119, 0, 0.3907], ["O", "4i", 0.38, 0, 0.1451]], "relaxed_in": "r²SCAN", "starting_structure": "a calculated one from the Open Quantum Materials Database"}, "ground_state": {"method": "r²SCAN", "program": "dft", "energy_above_hull_meV_per_atom": 60, "magnetic_order": "none"}, "notes_on_the_results": {"notes": ["Of the 31.8 that the ions add to the mean permittivity, 19.0 comes from the vibration at 100 cm⁻¹ (kinetic energy 52% O, 31% Ta and 17% Li) and 3.23 from that at 269 cm⁻¹ (83% Li and 17% O). The polar vibrations' mean frequency, weighted by what each adds and taken over inverse squares, is 124 cm⁻¹.", "The lowest optical vibration's kinetic energy is 52% O, 31% Ta and 17% Li, and the highest one's 100% O.", "The structure's symmetry forbids piezoelectricity.", "The remaining notes are on the crystal's structure and ground state.", "The crystal lies 60 meV per atom above another structure of this formula, a measured one (COD 2202041) in space group C2/c."]}, "run_times": {"this_property": ["r²SCAN DFPT Γ-point phonons, permittivity and Born charges with their ground state (8 atoms, 128 k-points, further k-points of its own for the field's response): 11 s on 16 vCPUs (Intel Xeon)."]}}